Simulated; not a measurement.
{"formula": "ScCoNi2C", "space_group": "P4/mmm", "property": "magnetic ground state among collinear orders", "method": {"name": "r²SCAN", "program": "dft", "known_error": "On metals of V to Ni other than oxides and halides in our tests, it told rightly whether a magnet has a net moment or is an antiferromagnet in 82 of 96, made strong magnets' net moments 14% too large on average, and gave moments to 13 of 22 that have no magnetic order. Its competing phases and elements may have used any of our builds. Put on one zero, their energies agreed within 0.13 meV per atom in nine of ten, but about one magnetic run in fifty ended in another state."}, "notes": ["The moments are spins alone, and a site's is that within a sphere whose radius is about 0.4 of its atom's shortest bond.", "The polarisation is averaged over about 0.1 eV.", "Moments that are too large can reverse the polarisation's sign, as they do in iron.", "r²SCAN puts the magnetic metals Cr, Fe and Co too low in energy beside many of their compounds, so one that has been made can seem unstable, most of all where that element is among its competing phases.", "In our tests r²SCAN made most magnetic metals' net moments too large, a few by over half. A weak moment can be several times too large, and even a large one may not be real."], "caution": "Some of these results are doubtful; see the notes after them.", "structure": {"cell": {"a": 3.853, "c": 3.819}, "sites": [["Sc", "1a", 0, 0, 0], ["Co", "1c", 0.5, 0.5, 0], ["Ni", "2e", 0, 0.5, 0.5], ["C", "1d", 0.5, 0.5, 0.5]], "relaxed_in": "r²SCAN", "starting_structure": "a calculated one from the Alexandria database"}, "values": {"magnetic_order": "ferromagnetic", "kind_of_order_is_decided_in_this_method": true, "net_moment_μB_per_formula_unit": 1.79, "magnetisation_T": 0.37, "site_moments_μB": {"Sc": -0.11, "Co": 1.38, "Ni": 0.26, "C": 0.08}, "spin_polarisation_at_fermi_level_percent": 33, "list_of_orders": [{"order": "parallel spins", "energy_meV_per_magnetic_atom": 0}, {"order": "spins opposed in all of the Co–Co pairs at 3.82 Å and all at 3.85 Å", "energy_meV_per_magnetic_atom": 21}, {"order": "spins opposed in all of the Co–Co pairs at 3.82 Å and 3/4 at 3.85 Å", "energy_meV_per_magnetic_atom": 51}, {"order": "spins opposed in all of the Co–Co pairs at 3.82 Å and half at 3.85 Å", "energy_meV_per_magnetic_atom": 68}]}, "ground_state": {"method": "r²SCAN", "program": "dft", "energy_above_hull_meV_per_atom": 83}, "notes_on_the_results": {"notes": ["By their coarse meshes of k-points, the list's energies can be several meV off.", "This is the lowest state found from eight collinear starts. The list's distances and energies, per Co, are from rougher runs with fewer k-points, on the structure relaxed from parallel spins. With the two compared states relaxed and with the full k-points, the best other state lies 18.8 meV per Co higher. The list leaves out further states, from +97 up."]}}